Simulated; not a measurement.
{"formula": "MnRh5Al4", "space_group": "P4/mmm", "property": "electric field gradients and quadrupole couplings", "method": {"name": "r²SCAN", "program": "dft", "known_error": "In our tests on 74 crystals, none a known magnet or with a U, 83 quadrupole couplings lay typically 10% from the measured ones, but small ones can be far off, and in four salts with nearly degenerate d orbitals Fe's Mössbauer splittings were mostly 1.6 to 3 times too large."}, "notes": ["The gradients are for atoms at rest. Vzz is the tensor's principal value of largest size. A coupling is the size of eQVzz/h, for the isotope's tabulated quadrupole moment Q (Stone, IAEA, INDC(NDS)-0833, 2021). A site's number counts its element's sites in the structure's order.", "The gradients are those of the magnetic state, whose order, uneven filling of the orbitals or slight distortion can give a site a gradient or an asymmetry that the structure's symmetry forbids. Where it makes a site's atoms differ, the largest is given. An NQR line leaves out the hyperfine field of that order, which would split it.", "The remaining notes are on the crystal's structure and ground state.", "r²SCAN can give a metal moments that are too large, or that the real one lacks, and can choose the wrong order."], "caution": "Some of these results are doubtful; see the notes after them.", "values": {"sites": {"Mn": {"Vzz_1e21_V_per_m2": 0.72, "asymmetry": 0.0, "isotope": "55Mn", "quadrupole_coupling_size_MHz": 5.71, "highest_NQR_line_MHz": 1.71}, "Rh1": {"Vzz_1e21_V_per_m2": -1.95, "asymmetry": 0.0}, "Rh2": {"Vzz_1e21_V_per_m2": 2.86, "asymmetry": 0.0}, "Rh3": {"Vzz_1e21_V_per_m2": -1.62, "asymmetry": 0.0}, "Al1": {"Vzz_1e21_V_per_m2": -0.14, "asymmetry": 0.0, "Vzz_axis": "along c", "isotope": "27Al", "quadrupole_coupling_size_MHz": 0.488, "highest_NQR_line_MHz": 0.146}, "Al2": {"Vzz_1e21_V_per_m2": 0.03}}}, "structure": {"cell": {"a": 2.987, "c": 15.008}, "sites": [["Mn", "1a", 0, 0, 0], ["Rh", "1d", 0.5, 0.5, 0.5], ["Rh", "2h", 0.5, 0.5, 0.1066], ["Rh", "2h", 0.5, 0.5, 0.3029], ["Al", "2g", 0, 0, 0.1994], ["Al", "2g", 0, 0, 0.4001]], "relaxed_in": "r²SCAN", "starting_structure": "a calculated one from the Alexandria database"}, "ground_state": {"method": "r²SCAN", "program": "dft", "energy_above_hull_meV_per_atom": 11, "magnetic_order": "ferromagnetic"}, "notes_on_the_results": {"notes": ["By Löwdin's projections, Al1's p orbital along the axis of Vzz holds 0.78 electrons, and the two across it 0.73 each on average; Al2's p orbital along the axis of Vzz holds 0.72 electrons, and the two across it 0.72 each on average. These counts move charge from anions to cations, so they compare only between sites with like neighbours, and to about 0.03 electron. In our tests an imbalance of under 0.2 electron followed the gradient poorly.", "At Mn, Rh1, Rh2 and Rh3, a coarser mesh of k-points may change the gradient by up to a quarter, or by 0.04 × 10²¹ V/m² where it is small.", "At Al2 the asymmetry comes out as 0.00, with Vzz along c, and 27Al's coupling and highest NQR line as 0.098 and 0.029 MHz. Only Vzz is given as a value, and it shows only that the gradient is near zero, since in a metal so small a one may be mostly the k-mesh's noise."]}, "run_times": {"this_property": ["r²SCAN single point with electric field gradients, 2 runs (10 atoms, spin-polarised): 32 s (1,350 k-points) and 36 s (2,888 k-points) on 16 vCPUs (AMD EPYC).", "r²SCAN single point (10 atoms, 648 k-points, spin-polarised): 83 s on 4 vCPUs (AMD EPYC).", "Together these used 24 vCPU-minutes."]}}